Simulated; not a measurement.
{"formula": "Zr6Al2S", "space_group": "P2_1/c", "property": "orbital make-up of the electronic states", "method": {"name": "r²SCAN, with Löwdin's projections of the states", "program": "our DFT code", "known_error": "In our tests on 61 crystals, our DFT code and VASP agreed within 0.05 eV on a centre and 1 point on a share nine times in ten, but another choice of orbitals often changes a share by 10 to 60% of itself, and typically moves a centre by 0.1 eV, or by 0.3 for an early metal's d and 0.7 for a metal's p."}, "notes": ["Our DFT code projects the states on free atoms' orbitals, made orthogonal by Löwdin's method, and our own script averages over energy, so counts and shares are approximate.", "A shell's centre is the mean energy of the middle 80% of its filled states, over all its element's atoms, and its marks are the means around their 10% and 90% points. Its count includes its share of the bonds, so a formally empty shell has one too.", "Energies are from the Fermi level, and states are counted down to −17 eV. A shell may have gaps between its marks, so its centre is a mean and needn't be a level. Weight in a distant band can pull a mark far out, and the centre too.", "Densities of states are of both spins, and are converged to about 5%, except beside narrow peaks and in dips. Those at the Fermi level are averaged over about 0.1 eV, so beside a steep edge they take in its tail.", "The rest of the states lies in shells that aren't named, such as most elements' outer s, or in no orbital, as between the atoms. Most metals' empty p shells aren't projected on, so their neighbours' counts and shares take in part of that weight."], "values": {"filled_shells": {"Zr 4d": {"electrons_per_atom": 3.1, "centre_eV": -1.43, "lower_mark_eV": -4.8, "upper_mark_eV": -0.2}, "Al 3p": {"electrons_per_atom": 2.5, "centre_eV": -1.76, "lower_mark_eV": -3.6, "upper_mark_eV": -0.5}, "S 3p": {"electrons_per_atom": 4.3, "centre_eV": -5.75, "lower_mark_eV": -6.5, "upper_mark_eV": -3.6}}, "states_at_the_fermi_level_per_eV_per_atom": 0.86, "mean_states_per_eV_per_atom_in_ranges_from_the_fermi_level": {"−1.5 to 0 eV": 1.1, "−0.3 to 0 eV": 1.04, "0 to 0.3 eV": 0.7, "0 to 1.5 eV": 0.67}, "shares_at_the_fermi_level_percent": {"Zr 4d": 83, "Al 3p": 8, "S 3p": 1, "the rest": 8}, "states_at_the_fermi_level_per_eV_per_atom_of_its_element": {"Zr 4d": 1.08, "Al 3p": 0.29, "S 3p": 0.064}}, "structure": {"cell": {"a": 5.852, "b": 7.263, "c": 10.691, "beta": 123.24}, "sites": [["Zr", "4e", 0.0959, 0.1776, 0.4504], ["Zr", "4e", 0.3134, 0.679, 0.4522], ["Zr", "4e", 0.3947, 0.0267, 0.2736], ["Al", "4e", 0.1696, 0.1168, 0.7488], ["S", "2a", 0, 0, 0]], "relaxed_in": "r²SCAN", "starting_structure": "a calculated one from the Alexandria database"}, "ground_state": {"method": "r²SCAN", "program": "our DFT code", "energy_above_hull_meV_per_atom": 101, "magnetic_order": "none"}, "notes_on_the_results": {"notes": ["Within 1.5 eV of the Fermi level the density of states, per eV and atom and averaged over about 0.1 eV, is highest (1.22) at −0.30 eV. It stays above half of that from −2.03 to +0.58 eV, which reaches beyond those 1.5 eV. Within 1.5 eV of the Fermi level it is lowest (0.50) at +1.00 eV."]}, "run_times": {"this_property": ["Our DFT code, r²SCAN single point with density of states (18 atoms, 120 k-points, 792-point k-mesh for the density of states): 90 s on 16 vCPUs (AMD EPYC)."]}}